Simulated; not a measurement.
{"formula": "Y8Pt3Te4S", "space_group": "R-3m", "property": "orbital make-up of the electronic states", "method": {"name": "r²SCAN+rVV10, with Löwdin's projections of the states", "program": "our DFT code", "known_error": "In our tests on 61 crystals, our DFT code and VASP agreed within 0.05 eV on a centre and 1 point on a share nine times in ten, but another choice of orbitals often changes a share by 10 to 60% of itself, and typically moves a centre by 0.1 eV, or by 0.3 for an early metal's d and 0.7 for a metal's p."}, "notes": ["Our DFT code projects the states on free atoms' orbitals, made orthogonal by Löwdin's method, and our own script averages over energy, so counts and shares are approximate.", "A shell's centre is the mean energy of the middle 80% of its filled states, over all its element's atoms, and its marks are the means around their 10% and 90% points. Its count includes its share of the bonds, so a formally empty shell has one too.", "Energies are from the Fermi level, and states are counted down to −12 eV, or −17 for Y 4d, Te 5s, Te 5p and S 3p. A shell may have gaps between its marks, so its centre is a mean and needn't be a level. Weight in a distant band can pull a mark far out, and the centre too.", "Densities of states are of both spins, and are converged to about 5%, except beside narrow peaks and in dips. Those at the Fermi level are averaged over about 0.1 eV, so beside a steep edge they take in its tail.", "The rest of the states lies in shells that aren't named, such as most elements' outer s, or in no orbital, as between the atoms. Most metals' empty p shells aren't projected on, so their neighbours' counts and shares take in part of that weight.", "The d shell of Y is wide enough to take in part of the neighbours' states, so its weight in the filled states and at the Fermi level can be too high.", "These states are calculated without spin–orbit coupling, which would split Pt 5d and Te 5p."], "structure": {"cell": {"a": 8.286, "c": 21.415}, "sites": [["Y", "6c", 0, 0, 0.2362], ["Y", "18h", 0.1639, 0.8361, 0.0953], ["Pt", "9d", 0.5, 0, 0.5], ["Te", "3a", 0, 0, 0], ["Te", "9e", 0.5, 0, 0], ["S", "3b", 0, 0, 0.5]], "relaxed_in": "r²SCAN+rVV10", "starting_structure": "a calculated one from the Alexandria database"}, "values": {"filled_shells": {"Y 4d": {"electrons_per_atom": 2.0, "centre_eV": -2.96, "lower_mark_eV": -6.8, "upper_mark_eV": -0.2}, "Pt 5d": {"electrons_per_atom": 9.0, "centre_eV": -3.75, "lower_mark_eV": -4.3, "upper_mark_eV": -3.1}, "Te 5s": {"electrons_per_atom": 1.7, "centre_eV": -12.09, "lower_mark_eV": -12.5, "upper_mark_eV": -11.2}, "Te 5p": {"electrons_per_atom": 4.6, "centre_eV": -3.67, "lower_mark_eV": -5.1, "upper_mark_eV": -2.4}, "S 3p": {"electrons_per_atom": 4.8, "centre_eV": -4.88, "lower_mark_eV": -5.6, "upper_mark_eV": -3.6}}, "states_at_the_fermi_level_per_eV_per_atom": 0.67, "mean_states_per_eV_per_atom_in_ranges_from_the_fermi_level": {"−1.5 to 0 eV": 0.33, "−0.3 to 0 eV": 0.64, "0 to 0.3 eV": 0.74, "0 to 1.5 eV": 0.54}, "shares_at_the_fermi_level_percent": {"Y 4d": 71, "Te 5p": 5, "Pt 5d": 3, "S 3p": 1, "the rest": 20}, "states_at_the_fermi_level_per_eV_per_atom_of_its_element": {"Y 4d": 0.95, "Pt 5d": 0.09, "Te 5s": 0.011, "Te 5p": 0.13, "S 3p": 0.058}}, "ground_state": {"method": "r²SCAN+rVV10", "program": "our DFT code", "energy_above_hull_meV_per_atom": 59, "magnetic_order": "none"}, "notes_on_the_results": {"notes": ["Within 1.5 eV of the Fermi level the density of states, per eV and atom and averaged over about 0.1 eV, is highest (0.82) at +0.25 eV. It stays above half of that from −0.72 to +0.78 eV. Within 1.5 eV of the Fermi level it is lowest (0.013) at the lower end of that range."]}, "run_times": {"this_property": ["Our DFT code, r²SCAN+rVV10 single point with density of states (16 atoms, 5×5×5 k-mesh, 10×10×10 k-mesh for the density of states): 33 s on 16 vCPUs (AMD EPYC)."]}}